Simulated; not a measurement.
{"formula": "TaCr2", "space_group": "P6_3/mmc", "property": "optical response and colour of a metal", "method": {"name": "r²SCAN", "program": "dft", "known_error": "In our tests on 21 metals, its reflectance near 633 nm missed the measured one by 4 percentage points in the median, but by 19 to 28 in copper, TiN and AuAl₂, and in an earlier test by 38 in VN."}, "notes": ["The spectrum is that of independent particles, without local fields or spin–orbit coupling. The free electrons' damping isn't calculated, but taken as 0.1 eV. The transitions between bands are smeared by 0.1 eV, and their lifetimes, which would smooth peaks and dips, are left out.", "A reflectance is a flat surface's at normal incidence, and the colour is that of its mirror reflection in daylight. They and ε are means over polarisations. The film is free-standing and has that mean ε, and the sunlight is AM1.5G. The sphere is far smaller than the wavelength, and a value for a range is a mean over photon energy.", "The lowest plasmon is taken as the first energy at which ε₁ rises through zero with an ε₂ under 2, or under 5 if that zero is sharp. The strongest peak of energy loss can lie far higher. Over 8 eV ε₁ often grazes zero, so the plasmon can be many eV wide, and another zero could have counted. Its energy hasn't been tested against measurement.", "The remaining notes are on the crystal's structure and ground state.", "A real form can lie above another if it is made at high pressure or temperature. DFT can also misrank two forms, as r²SCAN puts rutile above anatase, and hcp Co above bcc.", "r²SCAN puts the magnetic metals Cr, Fe and Co too low in energy beside many of their compounds, so one that has been made can seem unstable, most of all where that element is among its competing phases."], "caution": "The crystal's structure or ground state is in some doubt; see the notes after the results.", "structure": {"cell": {"a": 4.869, "c": 7.995}, "sites": [["Ta", "4f", "1/3", "2/3", 0.06], ["Cr", "2a", 0, 0, 0], ["Cr", "6h", 0.8302, 0.6604, 0.25]], "relaxed_in": "r²SCAN", "starting_structure": "a measured one from the Crystallography Open Database"}, "values": {"unscreened_plasma_energy_of_free_electrons_eV": 3.22, "least_unscreened_plasma_energy_over_polarisations_eV": 3.09, "polarisation_of_plasmon_and_onset": "along c", "lowest_plasmon_eV": 21.02, "interband_onset_eV": null, "reflectance_percent": {"450 nm": 64, "550 nm": 62, "633 nm": 61, "650 nm": 61}, "permittivity_at_633_nm": {"ε1": 12, "ε2": 40}, "interband_ε2": {"0.5 eV": 66, "0.75 eV": 64, "1 eV": 38, "1.25 eV": 31, "1.5 eV": 34, "2 eV": 39, "3 eV": 24, "5 eV": 12}, "colour_CIELAB": {"L*": 83, "a*": -1, "b*": -2, "C*": 2}, "sunlight_absorbed_by_an_opaque_piece_percent": 39, "daylight_through_a_10_nm_film_percent": 10, "width_of_hyperbolic_range_eV": 0.0, "absorption_of_a_small_sphere_in_water_um2_per_um3": {"400 to 700 nm": 7.5, "700 to 1350 nm": 3.1}, "mean_interband_ε2_from_800_to_2500_nm": 46}, "ground_state": {"method": "r²SCAN", "program": "dft", "energy_above_hull_meV_per_atom": 72, "magnetic_order": "none"}, "notes_on_the_results": {"notes": ["The DFT code found the electrons' ground state again for the spectrum, with its own PAW datasets, at the structure that an earlier build had relaxed. The spectrum's ε₁ includes, at each photon energy, the part from the empty bands above those that are summed, and from the atoms' cores where their datasets allow that.", "The free electrons' plasma energy is 3.22 eV (3.1 across c and 3.5 along c). The plasmon is given for light polarised along c, where the crystal conducts best. That polarisation's ε₁ first rises through zero at 0.45 eV, but with an ε₂ of 56 that is too damped to count as a plasmon. The lowest zero that is sharp, or has little loss, is the plasmon at 21.02 eV.", "Up to 8 eV, the mean ε₂ of the transitions between bands has a local peak of 40 at 2.3 eV. For light polarised along c, the ε₂ of the transitions between bands is already over 1 at 0.3 eV, the lowest energy that is looked at, so no onset is given. A clear window, in which it stays under 1 just above the plasmon, is looked for only where the plasmon lies under 5 eV.", "The absorption of a small sphere of it in water has no strong, clear peak between 0.5 and 5 eV, but rises to 42 μm² per μm³ by 5 eV. The sphere's plasmon needs ε₁ near −3.5 and a small ε₂.", "From 0.74 eV to 0.87 eV, ε₁ is negative for one polarisation and positive for another, and that is the widest of several such stretches. But to count as hyperbolic it has to be larger in size than ε₂ in both, and no such range is 0.05 eV wide. Within that stretch it comes nearest at 0.80 eV, where ε is −3.0 + 59i across c and 5.3 + 57i along c.", "The remaining notes are on the crystal's structure and ground state.", "Another structure of this formula, one from the Materials Project in space group Fd-3m, lies 12 meV per atom below the crystal."]}, "run_times": {"this_property": ["r²SCAN single point with independent-particle optics (12 atoms, 486 k-points, 115 empty bands, k·p interpolation between the k-points): 33 s on 16 vCPUs (Intel Xeon)."]}}